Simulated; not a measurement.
{"formula": "WB", "space_group": "I4_1/amd", "property": "the elastic constants, and the bulk, shear and Young's moduli", "method": {"name": "small strains, starting from the crystal as relaxed in revTPSS", "program": "VASP 6.6.1", "run_in": "revTPSS", "as_run": ["VASP strained the relaxed crystal, in revTPSS."], "in_general": "The cell is strained slightly along each independent direction, its atoms are relaxed, and the elastic constants are read from the stresses, in the ground state's own method and magnetic order. The moduli are Hill's means for a dense polycrystal at 0 K. They say how a perfect crystal gives at first, and nothing of when it yields or breaks. Our DFT code, VASP or ABINIT gives the forces and stresses, and our own scripts fit the constants to them. Outside our DFT code they also relax the atoms, and they correct VASP's stress for its cutoff."}, "notes": ["VASP strained the relaxed crystal, in revTPSS."], "structure": {"origin_choice": 2, "cell": {"a": 3.119, "c": 16.842}, "sites": [["W", "8e", 0, 0.25, 0.072], ["B", "8e", 0, 0.25, 0.2186]], "relaxed_in": "revTPSS", "starting_structure": "a measured one from the Crystallography Open Database"}, "values": {"bulk_modulus_in_GPa": 367, "shear_modulus_in_GPa": 223, "Young's_modulus_in_GPa": 557}, "notes_on_the_results": {"notes": ["Elastic constants in GPa (atoms relaxed under strains of about 2%, x along a and y in the plane of a and b): C₁₁ = 599, C₁₂ = 254, C₁₃ = 244, C₃₃ = 626, C₄₄ = 247, C₆₆ = 281.", "A polycrystal, by Hill's mean: bulk modulus 367 GPa, shear modulus 223 GPa, Young's modulus 557 GPa, Poisson's ratio 0.25."]}, "run_times": {"this_calculation": ["The learned potential PET-OMat, finite-difference Hessian to precondition DFT's relaxation, 4 runs (8 atoms): 8 to 9 s each on 4 vCPUs (AMD EPYC), summing to 34 s.", "VASP, revTPSS relaxation in a fixed cell for the elastic constants, 4 runs (8 atoms, 22×22×22 k-mesh): from 22 min (3 steps) to 73 min (4 steps) on 32 vCPUs, summing to 3.6 h.", "Together these used 115 vCPU-hours."]}}